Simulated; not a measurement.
{"step": "IrCl(CO)3* → Ir(CO)3* + Cl*", "covered_by": "N(CH3)2*, 6 in the cell, or 3.8 a nm²", "face": "IrSi(011)", "about": "Part of a network of reactions for the thermal atomic layer deposition of IrSi on itself. The slab was cut from the crystal at rev-vdW-DF2's lattice (a = 5.556, b = 3.295, c = 6.265 Å), and is 7.4 Å thick, with its lowest 50% of atoms held and Si outermost. In rev-vdW-DF2 it had the lowest surface energy, by only 1 to 3%, of 38 endings of 9 low-index faces that aren't polar, each in its smallest cell, at chemical potentials midway between those of the film's equilibria with its two neighbouring solids. In rev-vdW-DF2's tests of this slab with Cl, CO and an adatom, a finer k-mesh than the energies' moved an energy of adsorption by up to 0.03 eV (1.6%), and more held layers by 0.07 eV (4.1%), where the percentages are of those energies' mean size.", "method": "Plane-wave PAW DFT in our DFT code. rev-vdW-DF2 made the structures and vibrations, from starts that learned potentials proposed, and r²SCAN+rVV10, optB88-vdW and RPBE are single points on those structures. optB88-vdW is close kin to rev-vdW-DF2, so their agreement shows little. RPBE has no dispersion, so it binds large fragments too weakly, to the slab and to each other. A star marks what is adsorbed. Energies are electronic, with no zero-point energy unless they say so. PET-MAD ran with D3 dispersion. The slab is Ir48Si48, with its lowest 48 atoms held, in a cell of 1.57 nm² by 25 Å, with a dipole correction. Its k-mesh is 2×2 shifted for structures and 2×2 shifted for energies, which are extrapolated from a Gaussian smearing of 0.2 eV. Each energy had a search for lower electronic states. rev-vdW-DF2's also tested for a magnet, and the other methods have spin only where it found one. In a bond or a structure the slab's atoms are marked (s) and the layer's (l), and z is from the slab's highest atom under the layer alone. Atoms count as bonded within 1.22 times the sum of their covalent radii plus 0.1 Å, and hollows of different stacking aren't told apart. Wavenumbers are with the slab held still, so by the reduced mass the stretch of a bond to one of its atoms is too low, by up to about half where that atom is much the lighter. The layer is held still too, so the stretch of a heavy atom's bond to one of its light atoms can be several times too low. The layer's copies are spectators, and whatever the equation names is added to them. Every structure has that same count, which stay whole on the slab but are arranged anew, and its energy is taken against the layer alone, as its own search arranged it, which needn't be the lowest way. What is added can squeeze the spectators into the rest of a small cell, which can cost more than on a wide face at this coverage. Only a metal atom that is added, bare or in a complex, may bond to spectators, and not if one of its ligands is their like. Any other bond to one counts as another species, and so as another step. Whether such a layer would form, or last at a process's temperature, isn't tested here. Each reactant and product is at its lowest found, in a cell of its own with the whole layer. But IrCl(CO)3* was sought by landing the free molecule, so a lower form may lie behind a barrier. A path may pass through such a form, and the values still count from the given one.", "the_layer_alone_in_rev-vdW-DF2": {"copies_by_their_bonds": {"N to 1 Si": 6}}, "search": "The learned potential PET-MAD began 18 scans and 40 guesses with the bonds half made, tried tops in 64 further arrangements of the spectators, and refined the lowest. DFT tried 1 of its lowest paths, and a lower one may exist. Moves between sites, of the spectators too, are taken to be faster than the step.", "known_errors": ["Against 15 barriers of small molecules on Ru, Rh, Ir and NiAl, derived from measurements (three are those of functionals that match molecular beams, one of them RPBE), the mean absolute error was 0.41 eV (46% of the mean size) in rev-vdW-DF2, 0.50 (55%) in r²SCAN+rVV10, 0.35 (39%) in optB88-vdW and 0.16 (18%) in RPBE. On average rev-vdW-DF2 put the 7 from the gas 0.56 eV (77%) too low, the 5 splittings on the surface 0.29 eV (31%) too low and the 3 recombinations 0.28 eV (22%) too high. In rev-vdW-DF2, 29 differences between them of over 0.2 eV (0.87 on average) were 58% off, and 86% had the right sign. So rev-vdW-DF2 missed our pass mark (0.2 eV and 25%, with differences under 50% off and 85% right in sign). RPBE met it. Trends between faces are barely tested. No measured case had a halogen, a precursor or a large ligand, or was on Mo or a silicide.", "In all 26 whole reactions that were checked against tabulated enthalpies (of metal halides, carbonyls and RuO₄), all four methods put the way from the gaseous precursor to the film too far uphill, by a mean 1.6 to 1.9 eV a molecule (47% to 57% of the mean size). Their spread doesn't show this error, and how it's shared among the steps is unknown.", "That check is of clean faces. Among spectators only two values were checked, water's binding among O on Ru and CO's barrier to burning among O on Rh (with 0.44 of a layer, against the measured 0.5), and the mean absolute error was 0.18 eV (20% of the mean size) in rev-vdW-DF2, 0.33 (37%) in r²SCAN+rVV10, 0.18 (21%) in optB88-vdW and 0.27 (30%) in RPBE. These are too few for a pass.", "A lower arrangement may exist. A fragment that is no step's reactant has seldom had such a start.", "Of 161 random states and tops on covered faces, a search twice as long from another seed found one lower by over 0.1 eV for 29 (18%), by 1.12 eV at most, and only a higher one for 25. It found one for 1 of the 2 that had none.", "In 14 random cases with no spin in the narrower cells, VASP's r²SCAN+rVV10 gave the saddles' heights over their two ends within 0.008 eV of this program's on average (1.0% of their mean size), and 0.04 eV at worst."], "outcome": "The top is a saddle that was converged on DFT's forces, with a negative curvature along its mode. DFT relaxations from its two sides gave the structures before and after it. Those could stop at 0.05 eV/Å, so either may be a shelf and no true minimum.", "top_above_the_reactants_eV": {"covered": {"rev-vdW-DF2": 0.04, "r²SCAN+rVV10": 0.04, "optB88-vdW": 0.08, "RPBE": 0.09, "range": "0.05 eV, of values near zero (0.04 eV without RPBE)"}, "clean": {"rev-vdW-DF2": 0.3, "r²SCAN+rVV10": 0.27, "optB88-vdW": 0.44, "RPBE": 0.55}}, "top_above_the_free_molecule_eV": {"covered": {"rev-vdW-DF2": -2.25, "r²SCAN+rVV10": -2.84, "optB88-vdW": -2.18, "RPBE": 0.53, "range": "3.37 eV, 173% of their mean size (0.66 eV without RPBE)", "signs": "differ, but only by RPBE's"}, "clean": {"rev-vdW-DF2": -2.67, "r²SCAN+rVV10": -3.17, "optB88-vdW": -2.44, "RPBE": -1.03}}, "rise_of_the_top_from_the_clean_face_eV": {"rev-vdW-DF2": 0.41, "r²SCAN+rVV10": 0.33, "optB88-vdW": 0.26, "RPBE": 1.56, "range": "1.30 eV, 203% of their mean size (0.15 eV without RPBE)", "signs": "agree"}, "rates": {"about": "By transition-state theory, at kT/h over the highest in free energy of the top and the two sides, with no tunnelling, diffusion or count of equivalent paths. Where two fragments meet, a constant is per site, and is to be multiplied by both coverages. The adsorbate's atoms vibrate harmonically on a rigid slab, with imaginary modes and those under 50 cm⁻¹ raised to that, which understates the entropy of what is loosely bound. They leave out the layer's own vibrations and the entropy of its arrangements. The products apart have no energy here, so no rise to them is counted.", "°C": [200, 300, 400], "forward": {"rev-vdW-DF2_zero_point_change_to_the_top_eV": 0.0, "rev-vdW-DF2_prefactor_over_the_top_at_300_°C_per_s": "1.5e+12", "log10_rate_constant_per_s": {"rev-vdW-DF2": [11.8, 11.8, 11.9], "r²SCAN+rVV10": [11.8, 11.9, 11.9], "optB88-vdW": [11.4, 11.5, 11.6], "RPBE": [11.3, 11.4, 11.6], "range": [0.5, 0.5, 0.3], "range_without_RPBE": [0.4, 0.4, 0.3]}}, "from_the_gas": {"about": "Of an ideal gas that is trapped at every collision, and then either leaves or takes this step, on 15 sites a nm². It assumes a free way to where the path begins, which may be a ready hole in the layer, so the real chance may be orders of magnitude lower.", "collisions_per_site_and_s_at_10_Pa": [4600.0, 4200.0, 3800.0], "log10_chance_per_collision_if_the_way_in_is_free": {"rev-vdW-DF2": [0.0, 0.0, 0.0], "r²SCAN+rVV10": [0.0, 0.0, 0.0], "optB88-vdW": [0.0, 0.0, 0.0], "RPBE": [-13.6, -12.5, -11.7], "range": [13.6, 12.5, 11.7], "range_without_RPBE": [0.0, 0.0, 0.0]}}}, "in_rev-vdW-DF2": {"apart": {"IrCl(CO)3*": "Ir to 2 Ir; C to 1 Ir; C to 1 Ir and 1 Si; O to 1 Si; Cl to 1 Si"}, "along_the_path": {"before": {"eV_against_the_top_on_the_structures_mesh": -0.04, "parting_Ir1–Cl8_Å": 2.63, "bonded": "Ir to 2 Ir; C to 1 Ir; C to 1 Ir and 1 Si; O to 1 Si; Cl to 1 Si"}, "top": {"eV_against_the_top_on_the_structures_mesh": 0.0, "parting_Ir1–Cl8_Å": 2.95, "bonded": "Ir to 2 Ir and 1 Si; C to 1 Ir; C to 1 Ir and 1 Si; O to 1 Si; Cl to 1 Si"}, "after": {"eV_against_the_top_on_the_structures_mesh": -0.6, "parting_Ir1–Cl8_Å": 3.54, "bonded": "Ir to 4 Ir and 2 Si; C to 2 Ir; C to 1 Ir and 1 Si; O to 1 Si; Cl to 1 Si"}}, "at_the_top": {"bonds_to_the_slab_Å": {"Ir1–Ir(s)": [2.9, 2.91], "Ir1–Si(s)": [2.94], "C2–Ir(s)": [1.97], "C4–Ir(s)": [1.98], "C4–Si(s)": [2.3], "O5–Si(s)": [1.84], "Cl8–Si(s)": [2.17]}, "own_bonds_Å": {"Ir1–C2": 2.2, "C2–O3": 1.18, "Ir1–C4": 1.87, "C4–O5": 1.29, "Ir1–C6": 1.83, "C6–O7": 1.17}, "bader_charge_e": -1.59, "bader_charges_e": {"Ir1": 0.43, "C2": 0.78, "O3": -1.11, "C4": 0.47, "O5": -1.28, "C6": 0.92, "O7": -1.12, "Cl8": -0.68}, "work_function_eV": {"the_layer_alone": 3.96, "with_it": 4.45}, "wavenumbers_cm-1": "45i 72 79 92 98 105 130 144 191 234 268 346 405 420 421 428 469 494 540 549 800 1320 1777 1957", "to_the_nearest_spectators_Å": ["C2–H(l) 2.36", "O3–H(l) 2.41", "C6–H(l) 2.49"], "structure_Å": "Ir1 0.00 0.00 1.30; C2 1.63 1.48 1.28; O3 1.76 2.20 2.21; C4 0.41 -1.78 0.86; O5 0.37 -2.94 1.42; C6 -0.26 -0.20 3.10; O7 -0.38 -0.37 4.24; Cl8 -1.83 2.20 2.03; Ir(s) 0.76 -1.51 -1.07; Ir(s) -1.86 -0.42 -0.88; Si(s) -1.71 1.92 -0.11; Ir(s) 2.28 1.05 -0.53; Si(s) 0.54 -3.82 -0.19; H(l) 2.76 0.06 2.79; H(l) 3.39 3.76 3.04; H(l) -2.74 -0.41 3.08"}}, "notes": ["IrCl(CO)3* is bound differently on the clean face (Ir to 2 Ir and 1 Si; C to 1 Ir; Cl to 1 Si), so the two faces' values are of unlike states.", "In RPBE the reactant lies above the free molecule at this structure, so barriers and rates from that state mean little there."], "doubts": ["The barrier to getting through the layer from the gas has no estimate here, and may be what limits this step.", "Some of these results are doubtful; see the notes after them."], "notes_on_the_results": {"doubts": ["On PET-MAD 6 of 56 starts of IrCl(CO)3* broke up, so it may split where it reaches the slab, as most of those starts put it in a ready hole in the layer. Its state is only the lowest that stayed whole.", "In rev-vdW-DF2 3 of 5 starts of IrCl(CO)3* on the clean face didn't stay as they were. The lowest of those became IrCl(CO)2* + CO*, 0.33 eV below the given state, which may be short-lived.", "On PET-MAD 38 of 112 starts of IrCl(CO)3* on the clean face broke up, so it may split as it lands. Its state is only the lowest that stayed whole."]}, "run_times": ["a search for a fragment's layers with the learned potential PET-MAD (177 atoms): 5,671 s on 16 vCPUs (AMD EPYC).", "anneals by molecular dynamics, and relaxations with a learned potential, and not DFT (150 atoms): 94 s on one shared H100.", "relaxations with a learned potential, and not DFT (150 atoms): 2 s on one shared H100.", "rev-vdW-DF2 relaxation of a slab in our DFT code, 5 runs (150 atoms): 131 to 667 s each on 16 vCPUs (AMD EPYC, Intel Xeon).", "rev-vdW-DF2 single point on a slab in our DFT code, with a search for lower electronic states, 3 runs (150 to 158 atoms): 42 to 551 s each on 16 vCPUs (AMD EPYC, Intel Xeon).", "a search for a fragment's poses with the learned potential PET-MAD (104 atoms): 1,069 s on 16 vCPUs (AMD EPYC).", "a search for a step's saddles with the learned potential PET-MAD, 2 runs (104 to 158 atoms): 993 to 3,377 s each on 16 vCPUs (AMD EPYC).", "a search for a fragment's poses among spectators with the learned potential PET-MAD (158 atoms): 2,347 s on 16 vCPUs (Intel Xeon).", "rev-vdW-DF2 search for a saddle and its ends in our DFT code, with the learned potential PET-MAD choosing the steps (158 atoms): 693 s on 16 vCPUs (AMD EPYC).", "r²SCAN+rVV10 single point on a slab in our DFT code, with a search for lower electronic states, 2 runs (150 to 158 atoms): 147 to 171 s each on 16 vCPUs (AMD EPYC).", "optB88-vdW single point on a slab in our DFT code, with a search for lower electronic states, 2 runs (150 to 158 atoms): 67 to 118 s each on 16 vCPUs (AMD EPYC, Intel Xeon).", "RPBE single point on a slab in our DFT code, with a search for lower electronic states, 2 runs (150 to 158 atoms): 29 to 35 s each on 16 vCPUs (AMD EPYC).", "rev-vdW-DF2 force constants of an adsorbate by finite differences in our DFT code, 2 runs (158 atoms): 602 to 822 s each on 16 vCPUs (AMD EPYC, Intel Xeon)."]}